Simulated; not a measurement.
{"formula": "Ni2CrSe6", "space_group": "C2/m", "property": "plasma frequency and Fermi velocity", "method": {"name": "r²SCAN+rVV10", "program": "The DFT code and BoltzTraP2 26.3.1", "known_error": "In our tests on 28 metals, its plasma frequencies missed the measured ones by 13% in the median and were mostly too high, most of all in the magnets Fe and FeSn, at 1.7 and 2.6 times the measured."}, "notes": ["BoltzTraP2 interpolated the bands from 2395 irreducible k-points. The sums over the Fermi surface are at 300 K, without spin–orbit coupling. The plasma frequency is Drude's, unscreened. All electrons are taken to have one mean free path λ, which isn't calculated. Correlations that make electrons heavier are left out.", "These are the figures of the magnetic order that is given, and can change much with that order.", "The remaining notes are on the crystal's structure and ground state.", "Without a U, r²SCAN+rVV10 can turn an insulating sulfide or selenide with moments into a metal, as r²SCAN did GaV₄S₈ in our tests, though most such metals had no gap in HSE06 either.", "r²SCAN+rVV10 can give a metal moments that are too large, or that the real one lacks, and can choose the wrong order."], "caution": "The crystal's structure or ground state is in some doubt; see the notes after the results.", "values": {"plasma_frequency_eV": 2.36, "rms_fermi_velocity_1e5_m_per_s": 3.71, "resistivity_times_mean_free_path_1e-16_ohm_m2": 35.1, "lowest_plasma_frequency_eV": 1.8, "highest_plasma_frequency_eV": 3.01, "resistivity_times_mean_free_path_along_best_axis_1e-16_ohm_m2": 21.7, "resistivity_times_mean_free_path_along_worst_axis_1e-16_ohm_m2": 60.3, "spin_polarisation_of_current_percent": 5}, "structure": {"cell": {"a": 11.402, "b": 3.51, "c": 11.39, "beta": 128.36}, "sites": [["Ni", "4i", 0.3325, 0, 0.6661], ["Cr", "2a", 0, 0, 0], ["Se", "4i", 0.1014, 0, 0.4212], ["Se", "4i", 0.2464, 0, 0.2555], ["Se", "4i", 0.4233, 0, 0.0955]], "relaxed_in": "r²SCAN+rVV10", "starting_structure": "a calculated one from the Alexandria database"}, "ground_state": {"method": "r²SCAN+rVV10", "program": "dft", "energy_above_hull_meV_per_atom": 39, "magnetic_order": "ferromagnetic", "kind_of_order_is_decided_in_this_method": false}, "notes_on_the_results": {"notes": ["The plasma frequency is 3.01 eV along b, 2.10 at 10° from c and 1.80 at 10° from the normal to the bc plane, with a root mean square of 2.36.", "The resistivity times λ is 21.7 × 10⁻¹⁶ Ω m² along b, 43.6 at 6° from c and 60.3 at 6° from the normal to the bc plane, with a harmonic mean of 35.1.", "The mean plasma frequency is 1.71 eV for the majority spin and 1.63 eV for the minority spin, which add in squares. In these sums the two spins have 0.18 and 0.12 states per eV and atom, with root-mean-square velocities of 3.48 and 4.02 × 10⁵ m/s. With one relaxation time, the current's spin polarisation is 5%, in favour of the majority spin.", "The remaining notes are on the crystal's structure and ground state.", "The magnetic order is undecided, since the lowest states are too close to rank with confidence."]}, "run_times": {"this_property": ["r²SCAN+rVV10 single point with band energies, 11 runs (9 atoms, 960 k-points, spin-polarised): from 48 s (bands at 125 k-points) to 68 s (bands at 598 k-points) on 16 vCPUs (AMD EPYC), summing to 11 min.", "BoltzTraP2, band interpolation and Boltzmann transport, 4 runs (9 atoms): from 3 s (10 bands, 125 irreducible k-points) to 34 s (11 bands, 2,395 irreducible k-points) on 4 vCPUs (AMD EPYC), summing to 49 s.", "Together these used 2.9 vCPU-hours."]}}